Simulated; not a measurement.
{"subject": "Segregation of B in place of Si to the (011) twin boundary of NiSi (MnP type)", "series": ["Guests in place of Si at the (011) twin boundary of NiSi (MnP type), in which the guest changes", "B in place of Si at the grain boundaries of NiSi (MnP type), in which the boundary changes"], "method": "Plane-wave PAW r²SCAN, at a cutoff of 480 eV, with no spin–orbit coupling, zero-point energy or entropy. The periodic cell has 160 sites and one guest for every 0.66 nm² of the boundary, 8.3 Å from its images. Its size is fixed, and its second boundary, whose atoms are held, is 14.4 Å away. The learned potential PET-MAD proposed forms at the boundary from 24 starts. r²SCAN relaxed 2 of those forms, mostly the likeliest to be lowest. The perfect crystal, in a cell of 96 sites, was searched likewise. Throughout, the perfect crystal included, the guest replaces one Si atom. It may prefer another sort of site, which isn't compared here. A guest beside a vacancy wasn't tried, and a large one may lie lower there. Relaxations ran to 0.015 eV/Å, looser than the program's default, on 6 k-points with a Gaussian smearing of 0.25 eV. Each energy is a single point on 31 k-points, at a smearing of 0.15 eV, with a search for lower electronic states, extrapolated to no smearing. In those the program solves a few k-points and interpolates to the rest, which isn't its default, and the search's trials take a coarser mesh. The other cells' meshes are about as dense. The other methods are such single points on r²SCAN's lowest structures, scaled to their own volume of NiSi: PBEsol (360 eV, lengths × 0.9978) and RPBE (360 eV, lengths × 1.0162). Neighbours are an element's atoms up to 1.25 times as far as its nearest. A segregation energy is a form's energy less that of the guest's lowest form in the perfect crystal, so a negative one means that the boundary binds it. Whether the guest would dissolve or precipitate isn't tested.", "known_errors": "In our tests on 6 cases in conducting compounds, twice the area moved the lowest segregation energy by 0.03 eV on average (3% of the mean size, and at most 0.05 eV), and the change in the work of separation by 0.02 eV on average (2% of the mean size, and at most 0.03 eV). Harder searches on other potentials found a form over 0.05 eV lower, in the bulk or at the boundary, in 1 of 20 random cases, and on the faces in 1 of 20. The wider cells were of NiAl, RuAl and TiN, the searches were in those, ZrN and TaN, and neither had a silicide or an antisite.", "lab_check": "Too few measurements could be compared to pass or fail our segregation energies in conducting compounds. Against the only one, a loosely measured free energy in NiAl, r²SCAN bound the guest too strongly, by 438% of the measured size.", "clean_boundary": {"method": "r²SCAN", "crystal": "MnP type", "disorientation_deg": 62.13, "energy_J_m2": 0.279, "excess_volume_A": 0.04, "work_of_separation_J_m2": 3.16, "roomiest_hole_radius_A": 1.95, "roomiest_hole_radius_in_the_bulk_A": 1.93, "repeat_in_coincidence_cells": 1, "found_by": "A search of 854 trials on interatomic potentials, ranked by the learned PET-MAD, varied the grains' slide, the boundary's number of atoms and its repeat, at the crystal's composition. r²SCAN relaxed the lowest candidates, and this is the lowest of those that ended soundly, or the simplest that ties with it."}, "in_the_perfect_crystal": [{"form": "in place of Si", "r²SCAN": {"site_without_the_guest": {"neighbours": "6 Ni at a mean 2.34 Å and 4 Si at a mean 2.91 Å", "Voronoi_volume_A3": 12.3}, "guest_to_neighbours_A": {"Ni": [2.07, 2.17, 2.17, 2.25, 2.32, 2.32], "Si": [2.57, 2.57]}, "guest_Voronoi_volume_A3": 10.8, "largest_move_of_the_host_A": 0.22, "guest_Bader_charge_e": -0.17}}], "at_the_boundary": [{"form": "in place of Si, 2.0 Å from the plane", "such_places_per_nm2": 12.05, "r²SCAN": {"site_without_the_guest": {"neighbours": "6 Ni at a mean 2.33 Å and 3 Si at a mean 2.82 Å", "Voronoi_volume_A3": 12.2}, "guest_to_neighbours_A": {"Ni": [2.06, 2.11, 2.12, 2.24, 2.27], "Si": [2.47, 2.5]}, "guest_Voronoi_volume_A3": 10.7, "largest_move_of_the_host_A": 0.23, "guest_Bader_charge_e": -0.17, "segregation_energy_eV": -0.19}}, {"form": "in place of Si, 0.9 Å from the plane", "such_places_per_nm2": 12.05, "r²SCAN": {"site_without_the_guest": {"neighbours": "6 Ni at a mean 2.34 Å and 3 Si at a mean 2.78 Å", "Voronoi_volume_A3": 12.4}, "guest_to_neighbours_A": {"Ni": [2.15, 2.17, 2.18, 2.25, 2.27, 2.27], "Si": [2.41, 2.53]}, "guest_Voronoi_volume_A3": 10.6, "largest_move_of_the_host_A": 0.27, "guest_Bader_charge_e": -0.23, "segregation_energy_eV": 0.02}}], "lowest_form": {"segregation_energy_eV": {"r²SCAN": -0.19, "PBEsol": -0.2, "RPBE": -0.18}, "agreement": "The methods agree on the sign. In r²SCAN, PBEsol and RPBE the boundary binds the guest. They span 0.02 eV, or 10% of the largest."}, "cohesion": {"method": "The cell is parted at the weakest cut that was found for the clean boundary (others may be as weak) by 13 Å of vacuum, with a dipole correction, and relaxed. The change in the work of separation is the guest's energy on the faces less that in its lowest form at the boundary (Rice and Wang's measure), so a positive one strengthens it and a negative one embrittles it. This is ideal brittle parting, with no plasticity, and it matters only as far as the guest gathers there. r²SCAN relaxed 3 of the potential's forms on the faces.", "lab_check": "Too few measurements could be compared to pass or fail our changes to cohesion in conducting compounds. r²SCAN had the right sign for 0 of 2 guests that mechanical tests find to strengthen NiAl's boundaries, or for 2 of 2 with the guest left where the cut finds it. No other compound was checked.", "with_the_guest_in_its_lowest_form_on_or_just_under_either_face": {"form": "in place of Si, 0.7 Å beneath the outermost plane of a face that ends in Si, though open to the vacuum", "r²SCAN": {"site_without_the_guest": {"neighbours": "4 Ni at a mean 2.29 Å and 1 Si at a mean 2.49 Å"}, "guest_off_that_site_A": 0.73, "guest_to_neighbours_A": {"Ni": [1.99, 2.0, 2.07, 2.08], "Si": [2.14, 2.57]}, "largest_move_of_the_host_A": 0.11, "guest_Bader_charge_e": -0.31, "change_in_work_function_eV": 0.02, "segregation_energy_eV": -0.8}, "change_in_work_of_separation_eV_per_guest": {"r²SCAN": -0.6, "PBEsol": -0.55, "RPBE": -0.61}, "at_this_coverage": {"r²SCAN": {"J_m2": -0.14, "percent_of_the_clean_work": -4.6}}, "agreement": "The methods agree on the sign. In r²SCAN, PBEsol and RPBE it lowers the work of separation of the boundary. They span 0.06 eV, or 10% of the largest."}, "with_the_guest_left_where_that_cut_finds_it": "the same form"}, "structure": {"about": "The lowest form at the boundary, relaxed in r²SCAN, in Å, from the guest outwards. The boundary is normal to z.", "cell": [[5.111, 6.496, 0.0], [-5.111, 6.496, 0.0], [0.0, 0.0, 28.746]], "atoms": "B 0.00 0.00 0.00; Ni -1.60 1.19 -0.51; Ni 0.81 -0.53 1.88; Ni 0.91 -1.84 -0.50; Ni 0.86 1.81 -0.99; Ni -1.56 -1.37 -0.90; Si 1.70 1.42 1.09; Si 1.81 -0.10 -1.72; Ni -1.70 0.10 2.07; Si -0.75 1.48 -2.67; Si -0.01 -1.75 -2.65; Si -0.67 3.18 0.13; Si -0.01 1.39 2.98; Si -2.55 -1.82 1.16; Si 2.57 -1.82 1.13; Si -0.66 -3.29 0.15; Si -0.79 -1.81 3.01; Si -3.24 -0.10 -1.71; Ni 3.38 1.30 -0.57; Ni -1.68 2.71 2.07; Si -3.34 1.43 1.12; Ni 0.87 -3.14 2.08; Ni 3.47 -1.44 -0.98; Ni -1.69 -0.46 -3.48; Ni 0.86 0.13 -3.82; Ni 3.42 0.11 2.07; Ni 0.88 3.35 2.09; Si 1.84 -0.15 3.93; Si -2.61 3.13 -1.70; Si 2.53 3.19 -1.72; Ni 0.93 2.80 -3.48; Ni -1.70 -3.82 2.06; Ni 0.96 4.53 -0.57; Ni -4.24 -0.55 2.07; Ni 0.86 -4.68 -0.97; Ni 3.41 -0.45 -3.48; Si 5.00 -0.06 0.13; Si -3.23 -0.11 4.02; Ni 0.93 -3.70 -3.47; Ni -1.62 1.21 4.76; Ni -1.62 -3.11 -3.81; Si 1.81 -1.82 -4.58; Ni 0.81 -2.05 4.77; Ni -1.62 3.38 -3.78; Si 2.54 1.43 -4.59; Si -2.57 1.44 -4.59; Si 0.00 4.75 -2.68; Ni 0.90 1.74 5.10; Si -0.75 -0.21 -5.56; Ni -1.72 -1.49 5.14; Si -0.81 4.68 3.02; Si 2.44 3.14 4.02; Ni -4.25 0.14 -3.80; Si -0.76 -4.99 -2.68; Si 2.44 -3.37 4.03; Si 0.00 -5.07 3.02; Si -0.05 -0.18 5.90; Si -3.30 -1.81 -4.59; Ni 3.46 1.20 4.72; Ni 3.37 -1.48 5.13; Si -0.03 3.04 -5.55; Ni 0.93 1.09 -6.34; Si -0.02 -3.46 -5.56; Ni 0.81 4.47 4.74; Si -0.74 3.08 5.90; Si -0.76 -3.44 5.91; Ni -1.70 -2.16 -6.34; Ni 0.86 -1.57 -6.67; Ni 0.91 -4.74 5.14; Si 4.37 -0.21 -5.55; Ni -1.63 1.67 -6.68; Si 1.78 -1.81 6.87; Si 2.51 1.43 6.84; Si -2.59 1.44 6.86; Ni 3.41 -2.15 -6.33; Ni -4.18 1.09 -6.34; Ni 3.49 1.67 -6.68; Si -3.33 -1.81 6.85; Ni -1.65 -0.51 7.66; Si 2.54 -0.28 -7.48; Si -2.58 -0.28 -7.48; Ni 0.91 0.07 7.99; Ni 0.84 2.74 7.66; Si 1.80 2.97 -7.48; Ni 0.85 4.92 -6.68; Ni 3.46 -0.51 7.66; Si 1.80 -3.52 -7.48; Si -0.04 1.31 -8.43; Ni 0.84 -3.76 7.66; Si -0.07 6.33 5.90; Si -0.74 -1.94 -8.42; Ni -1.72 -3.18 7.99; Ni -1.72 3.32 7.99; Si -0.76 1.37 8.77; Si -0.04 -1.87 8.77; Ni -4.20 0.07 7.99; Ni 0.93 -0.62 -9.21; Si -0.74 4.56 -8.42; Ni -1.61 -0.07 -9.59; Ni -1.71 2.63 -9.21; Si -0.04 -5.19 -8.43; Si -0.04 4.63 8.77; Si 2.51 -0.25 9.74; Si -2.59 -0.25 9.74; Ni -1.71 -3.87 -9.21; Ni -4.19 -0.62 -9.21; Ni 0.83 3.18 -9.59; Ni 0.83 -3.32 -9.59; Si -0.77 -5.12 8.77; Ni 3.50 -0.07 -9.59; Si 1.79 3.00 9.74; Si 1.79 -3.50 9.74; Si 1.87 1.25 -10.32; Ni 0.84 1.05 10.52; Si 2.45 -2.00 -10.32; Si -2.66 -2.00 -10.32; Ni -1.64 -2.19 10.52; Si -3.24 1.25 -10.32; Ni 0.91 -1.61 10.86; Ni -1.71 1.64 10.86; Si 0.01 -0.28 -11.33; Ni -4.27 1.06 10.52; Ni -1.64 4.30 10.52; Ni 3.40 1.64 10.86; Si -0.77 -0.31 11.66; Si -0.79 2.97 -11.33; Si -0.79 -3.53 -11.33; Ni 0.92 4.89 10.86; Si -0.03 2.94 11.66; Si -0.03 -3.56 11.66; Ni 0.89 1.69 -12.28; Ni -1.67 1.05 -12.28; Si 4.35 -0.31 11.66; Ni -1.67 -1.56 -12.28; Ni 0.89 -2.20 -12.28; Ni 3.44 1.05 -12.28; Si 1.81 1.30 12.61; Ni 3.44 -1.56 -12.28; Si 0.01 6.22 -11.33; Si 2.51 -1.95 12.61; Si -2.61 -1.95 12.61; Ni 0.89 4.29 -12.28; Si -3.30 1.30 12.61; Ni 0.89 -4.80 -12.28; Si 1.76 -0.28 -13.23; Ni 0.85 -0.63 13.39; Si -3.35 -0.28 -13.23; Ni -1.63 2.62 13.39; Si -2.55 2.97 -13.23; Si 2.56 2.97 -13.23; Ni -1.73 -0.08 13.77; Ni -1.63 -3.88 13.39; Ni -4.27 -0.63 13.39; Ni 0.94 3.17 13.77; Ni 3.38 -0.08 13.77; Ni 0.94 -3.33 13.77; Si -0.10 1.25 -14.24; Si -0.68 -2.00 -14.24; Si -0.68 4.50 -14.24; Si -0.10 -5.24 -14.24"}, "run_times": ["relaxations with the learned potential PET-MAD, which propose the guest's sites, 3 runs (96 to 160 atoms): 91 to 193 s each on 16 vCPUs (AMD EPYC).", "r²SCAN relaxation, 6 runs (96 to 160 atoms): 98 to 530 s each on 8 vCPUs (AMD EPYC, Intel Xeon).", "r²SCAN single point, with a search for lower electronic states, in the DFT code, 2 runs (96 atoms): 328 to 336 s each on 8 vCPUs (AMD EPYC).", "PBEsol stresses of the perfect crystal, for its lattice, in the DFT code (8 atoms): 54 s on 16 vCPUs (AMD EPYC).", "PBEsol single point, with a search for lower electronic states, in the DFT code, 2 runs (96 atoms): 165 to 205 s each on 8 vCPUs (AMD EPYC).", "RPBE stresses of the perfect crystal, for its lattice, in the DFT code (8 atoms): 49 s on 16 vCPUs (AMD EPYC).", "RPBE single point, with a search for lower electronic states, in the DFT code, 2 runs (96 atoms): 156 to 204 s each on 8 vCPUs (AMD EPYC).", "r²SCAN single point, with a search for lower electronic states, in the DFT code, 2 runs (160 atoms): 39 to 70 s each on one H200.", "r²SCAN single point, with a search for lower electronic states, in the DFT code, 3 runs (160 atoms): 883 to 1,253 s each on 16 vCPUs (AMD EPYC, Intel Xeon).", "PBEsol single point, with a search for lower electronic states, in the DFT code (160 atoms): 389 s on 16 vCPUs (AMD EPYC).", "PBEsol single point, with a search for lower electronic states, in the DFT code, 3 runs (160 atoms): 21 to 34 s each on one H200.", "RPBE single point, with a search for lower electronic states, in the DFT code (160 atoms): 347 s on 16 vCPUs (Intel Xeon).", "RPBE single point, with a search for lower electronic states, in the DFT code, 3 runs (160 atoms): 23 to 36 s each on one H200.", "r²SCAN relaxation (160 atoms): 13 s on one H200.", "r²SCAN relaxation, 4 runs (160 atoms): 251 to 368 s each on 16 vCPUs (AMD EPYC)."]}